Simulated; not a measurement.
{"formula": "AgIn3P2Se2", "space_group": "P-4m2", "property": "point defect", "of": {"defect": "Sn on In's site", "site": ["In", "1d", 0, 0, 0.5]}, "method": {"name": "r²SCAN+rVV10 supercell at one k-point, searched from several starting structures in PBEsol, corrected for its size, and set against HSE06's band edges", "program": "VASP 6.6.1, with our DFT code for the band edges and the permittivity, and pydefect 0.10.1 for the correction"}, "notes": ["Only the nearest neighbours are listed, so longer bonds may be left out.", "The remaining notes are on the crystal's structure and ground state.", "r²SCAN+rVV10 puts Cu's and Ag's filled d levels too high, so such a compound's gap is typically 0.6 to 1.1 eV too narrow, and can close."], "caution": "Some of these results are doubtful; see the notes after them.", "structure": {"cell": {"a": 4.175, "c": 12.172}, "sites": [["Ag", "1a", 0, 0, 0], ["In", "1d", 0, 0, 0.5], ["In", "2f", 0.5, 0.5, 0.2597], ["P", "2g", 0, 0.5, 0.3795], ["Se", "2g", 0, 0.5, 0.8686]], "relaxed_in": "r²SCAN+rVV10", "starting_structure": "a calculated one, made by putting other elements into a structure from the Materials Project or the Crystallography Open Database and relaxing it with the learned potential PET-OMat"}, "values": {"host_band_gap_eV": 0.94, "stable_charges": [1, 0], "transition_levels": [{"charges": "+1/0", "above_valence_band_eV": 0.93, "below_conduction_band_eV": 0.01, "kind": "shallow donor"}], "formation_energy_with_fermi_level_at_valence_band_top_eV": {"+1": -0.04, "0": 0.89}, "formation_energy_with_fermi_level_in_mid_gap_eV": 0.43, "growth_for_these_energies": {"favours_the_defect": "most", "chemical_potentials_from_elements_at_0_K_eV": {"Sn": -0.48, "In": -0.64}, "in_equilibrium_with": ["the phases into which the crystal would decompose, in its place", "solid AgP₂ from the Materials Project", "solid InP from the Materials Project", "solid Ag₃SnP₇ from the Materials Project"]}}, "ground_state": {"method": "r²SCAN+rVV10", "program": "our DFT code", "energy_above_hull_meV_per_atom": 12, "magnetic_order": "none"}, "notes_on_the_results": {"notes": ["Charges from +1 to −1 were calculated, in a supercell of 64 atoms whose images lie 11.8 Å apart. There, at one mean-value k-point, away from Γ, VASP relaxed twelve defect structures with PBEsol, and then, with r²SCAN+rVV10, the best at each charge that the defect held. A relaxation stops, often at its first step in the second functional, once it is predicted to gain under 4 meV more in the first or 8 meV in the second, and that gain is counted. One that runs out of steps may have up to 50 meV left. The size correction (after Kumagai and Oba) uses a static permittivity of 10.3 to 11.2 by axis, from our DFT code's perturbation theory with r²SCAN. That functional gives this crystal a direct gap of only 0.47 eV, so the permittivity is a rough one, from a coarse k-mesh that avoids the points of high symmetry. Of two sites it is on the one that is lowest at a charge of +1, by 0.12 eV in PBEsol. Its other charges were started only there, and on another site its levels may differ.", "Aligned by the mean electrostatic potential, HSE06's valence-band top lies 0.33 eV below r²SCAN+rVV10's, and its conduction-band bottom 0.18 eV above r²SCAN+rVV10's, whose gap is 0.42 eV with the supercell's settings. Unless it is said below, a deep level stays put while those edges move, so its depth changes by that edge's shift.", "The level (+1/0) is shallow: no deeper state of its electron was found by a search that began in PBEsol, and a hydrogen-like model with a calculated band mass of 0.091 free-electron masses binds it by roughly 0.01 eV.", "At a charge of +1, it has 4 P at 2.53 Å, where In had 4 P at 2.55 Å.", "These energies put the crystal 12 meV per atom above its competing phases of other formulas, which is within the functional's error, so it is taken as level with them, which narrows the chemical potentials' range or fixes them.", "With the Fermi level at the valence-band top, the formation energy is 3.22 eV at a charge of −1. By these runs that charge is never stable, and in a larger cell the defect may not keep it.", "With the Fermi level less than 0.04 eV above the valence-band top its energy is below zero, so it would form until it had pushed the Fermi level back."], "on_the_method": {"known_error": "Twenty donors' levels were 0.15 eV from measured ones on average, but the seven deeper than 0.1 eV were 0.4 off and the worst 1.4; formation energies were 0.5 eV off for Schottky and Frenkel pairs, nearly all in halides, and a like calculation of neutral oxygen vacancies was 0.8 eV off."}}, "run_times": {"this_property": ["Our DFT code, r²SCAN single point, 2 runs (8 atoms): 8 s (50 k-points) and 14 s (243 k-points) on 4 vCPUs (AMD EPYC).", "Our DFT code, r²SCAN single point with band energies, 2 runs (8 atoms, 128 k-points): 12 s (bands at 3 k-points) and 20 s (bands at 78 k-points) on 4 vCPUs (AMD EPYC).", "Our DFT code, HSE06 single point, 2 runs (8 atoms, 147 k-points): 49 to 68 s each on 16 vCPUs (AMD EPYC).", "Our DFT code, r²SCAN single point with band energies (8 atoms, 147 k-points, bands at 4 k-points): 12 s on 4 vCPUs (AMD EPYC).", "Our DFT code, r²SCAN DFPT permittivity and Born charges with their ground state (8 atoms, 36 k-points): 3.8 min on 4 vCPUs (AMD EPYC).", "Our DFT code, r²SCAN DFPT Γ-point phonons with their ground state (8 atoms, 36 k-points): 12 min on 4 vCPUs (AMD EPYC).", "pydefect, finite-size charge corrections, 11 runs: 2 to 3 s each on 4 vCPUs (AMD EPYC), summing to 26 s.", "Its runs, timed or not, include those on the perfect crystal, and any on an element, but not those behind its hull of competing phases."]}}